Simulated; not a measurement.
{"formula": "Rh2TaAl", "space_group": "I4/mmm", "property": "optical response and colour of a metal", "method": {"name": "r²SCAN", "program": "dft", "known_error": "In our tests on 21 metals, its reflectance near 633 nm missed the measured one by 4 percentage points in the median, but by 19 to 28 in copper, TiN and AuAl₂, and in an earlier test by 38 in VN."}, "notes": ["The spectrum is that of independent particles, without local fields or spin–orbit coupling. The free electrons' damping isn't calculated, but taken as 0.1 eV. The transitions between bands are smeared by 0.1 eV, and their lifetimes, which would smooth peaks and dips, are left out.", "A reflectance is a flat surface's at normal incidence, and the colour is that of its mirror reflection in daylight. They and ε are means over polarisations. The film is free-standing and has that mean ε, and the sunlight is AM1.5G. The sphere is far smaller than the wavelength, and a value for a range is a mean over photon energy.", "The lowest plasmon is taken as the first energy at which ε₁ rises through zero with an ε₂ under 2, or under 5 if that zero is sharp. The strongest peak of energy loss can lie far higher. Over 8 eV ε₁ often grazes zero, so the plasmon can be many eV wide, and another zero could have counted. Its energy hasn't been tested against measurement."], "values": {"unscreened_plasma_energy_of_free_electrons_eV": 3.54, "least_unscreened_plasma_energy_over_polarisations_eV": 2.8, "polarisation_of_plasmon_and_onset": "along c", "lowest_plasmon_eV": 18.26, "interband_onset_eV": null, "reflectance_percent": {"450 nm": 51, "550 nm": 50, "633 nm": 49, "650 nm": 49}, "permittivity_at_633_nm": {"ε1": 14, "ε2": 20}, "interband_ε2": {"0.5 eV": 30, "0.75 eV": 23, "1 eV": 19, "1.25 eV": 20, "1.5 eV": 20, "2 eV": 19, "3 eV": 24, "5 eV": 14}, "colour_CIELAB": {"L*": 76, "a*": -2, "b*": -2, "C*": 2}, "sunlight_absorbed_by_an_opaque_piece_percent": 48, "daylight_through_a_10_nm_film_percent": 19, "width_of_hyperbolic_range_eV": 0.0, "absorption_of_a_small_sphere_in_water_um2_per_um3": {"400 to 700 nm": 8.6, "700 to 1350 nm": 4.1}, "mean_interband_ε2_from_800_to_2500_nm": 22}, "structure": {"cell": {"a": 4.051, "c": 7.179}, "sites": [["Rh", "4d", 0, 0.5, 0.25], ["Ta", "2a", 0, 0, 0], ["Al", "2b", 0, 0, 0.5]], "relaxed_in": "r²SCAN", "starting_structure": "a calculated one from the Alexandria database"}, "ground_state": {"method": "r²SCAN", "program": "dft", "energy_above_hull_meV_per_atom": 40, "magnetic_order": "none"}, "notes_on_the_results": {"notes": ["The free electrons' plasma energy is 3.54 eV (2.8 across c and 4.7 along c). The plasmon is given for light polarised along c, where the crystal conducts best. That polarisation's ε₁ first rises through zero at 1.06 eV, but with an ε₂ of 23 that is too damped to count as a plasmon. The lowest zero that is sharp, or has little loss, is the plasmon at 18.26 eV.", "Up to 8 eV, the mean ε₂ of the transitions between bands has a local peak of 25 at 2.5 eV. For light polarised along c, the ε₂ of the transitions between bands is already over 1 at 0.3 eV, the lowest energy that is looked at, so no onset is given. A clear window, in which it stays under 1 just above the plasmon, is looked for only where the plasmon lies under 5 eV.", "At 633 nm, depending on the polarisation, it reflects 50% across c and 46% along c, a contrast of 4 points.", "The absorption of a small sphere of it in water has no strong, clear peak between 0.5 and 5 eV, but rises to 38 μm² per μm³ by 5 eV. The sphere's plasmon needs ε₁ near −3.5 and a small ε₂.", "From 0.48 eV to 1.06 eV, ε₁ is negative for one polarisation and positive for another, and that is the widest of several such stretches. But to count as hyperbolic it has to be larger in size than ε₂ in both, and no such range is 0.05 eV wide. Within that stretch it comes nearest at 0.76 eV, where ε is 15 + 21i across c and −23 + 33i along c.", "The remaining notes are on the crystal's structure and ground state.", "The crystal lies 40 meV per atom above another structure of this formula, one from Alexandria in space group P4/mmm."]}, "run_times": {"this_property": ["r²SCAN single point with independent-particle optics (4 atoms, 972 k-points, 486-point k-mesh for the optics, 61 bands, k·p interpolation between the k-points): 41 s on 4 vCPUs (Intel Xeon)."]}}